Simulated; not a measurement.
{"formula": "SrSnS2", "space_group": "Cm", "property": "relaxed structure and formation energy", "method": {"name": "r²SCAN+rVV10", "program": "dft"}, "notes": ["A learned potential took the relaxation's first steps, and DFT finished it. No distortion of lower symmetry was looked for, except any that an order of spins or orbitals brings, so the crystal may be unstable against one.", "The values with spin–orbit coupling rest on a further run, with no atom moved. All the others leave it out.", "The hull is built from a list of measured and predicted phases of these elements, in the same method. Most of those were relaxed by a learned potential and then loosely by DFT, which in a few left the potential's cell as it was.", "A label such as S1 counts that element's sites, in the structure's order.", "The formation energy is relative to fcc Sr (ferromagnetic in r²SCAN+rVV10, unlike the real metal; the moments lower that metal by about 8 meV per Sr atom), grey Sn and orthorhombic S₈."], "caution": "Some of these results are doubtful; see the notes after them.", "values": {"formation_energy_eV_per_atom": -1.482, "energy_above_hull_meV_per_atom": 30, "cohesive_energy_eV_per_atom": 4.37, "band_gap_eV": 0.62, "gap_is_direct": true, "least_direct_gap_eV": 0.62, "density_g_per_cm3": 4.29, "volume_Å3_per_atom": 26.15, "magnetic_order": "none", "formation_energy_with_spin_orbit_eV_per_atom": -1.477, "band_gap_with_spin_orbit_eV": 0.63, "least_direct_gap_with_spin_orbit_eV": 0.63, "dimensions_of_bonding": 3, "is_polar": true, "nearest_neighbours_Å": {"Sn–S": 2.59, "Sr–S": 2.98}, "neighbours": {"Sr": "6 S at 2.98 to 3.04 Å [SrS₆ octahedron, angles 80 to 110°]", "Sn": "6 S (2 at 2.59 to 2.64 and 4 at 2.97 to 3.37 Å, the nearest two 94° apart)", "S1": "4 Sn (1 at 2.64, 2 at 2.97 and 1 at 3.32 Å) and 2 Sr at 2.99 and 3.04 Å", "S2": "1 Sn at 2.59 Å and 4 Sr (2 at 2.98, 1 at 2.99 and 1 at 3.01 Å)"}, "shortest_distances_of_other_pairs_Å": {"Sr–Sn": 3.97}, "lowest_mixture_of_other_formulas": [{"formula": "SnS", "space_group": "Pnma", "share_of_atoms": 0.5, "formation_energy_eV_per_atom": -0.522, "structure_is_from": "the Materials Project"}, {"formula": "SrS", "space_group": "Fm-3m", "share_of_atoms": 0.5, "formation_energy_eV_per_atom": -2.489, "structure_is_from": "the Materials Project"}], "energy_above_that_mixture_meV_per_atom": 24}, "structure": {"cell": {"a": 5.958, "b": 5.909, "c": 5.965, "beta": 95.07}, "sites": [["Sr", "2a", 0, 0, 0], ["Sn", "2a", 0.517, 0, 0.4958], ["S", "2a", 0.0749, 0, 0.5029], ["S", "2a", 0.5035, 0, 0.06]], "relaxed_in": "r²SCAN+rVV10", "before_relaxation": {"source": "a calculated one from the Alexandria database", "space_group": "Cm", "cell": {"a": 6.02, "b": 5.97, "c": 6.019, "beta": 90.39}, "sites": [["Sr", "2a", 0, 0, 0], ["Sn", "2a", 0.4844, 0, 0.4811], ["S", "2a", 0.0348, 0, 0.4969], ["S", "2a", 0.4978, 0, 0.0342]]}}, "notes_on_the_results": {"notes": ["With a gap as narrow as this crystal's, r²SCAN+rVV10 can put the wrong valley lowest, as it does in Ge.", "Through its 6 S, Sr shares edges with 4 Sr and 8 Sn, and corners with 6 Sr (Sr–S–Sr 163 to 166°). Through its 6 S, Sn shares edges with 8 Sr and 4 Sn, and corners with 6 Sn (Sn–S–Sn 167 to 178°).", "The crystal lies 30 meV per atom above another structure of this formula, one built by analogy with a form of BaSnS₂, in space group P2_1/c. That structure has a formation energy of −1.512 eV per atom and 26.0 Å³ per atom, and is listed with 16 atoms in its primitive cell. On its own mesh of k-points, that structure's gap is 1.7 eV in r²SCAN+rVV10.", "No moments survive from a start with parallel spins.", "The band gap is direct, at the zone-boundary point k = (0.5, 0.5, −0.5). Here k is in the reciprocal axes of the conventional cell.", "At its size, the gap in r²SCAN+rVV10 is typically 20 to 40% too narrow, by our tests, and can be under half the real one."], "on_the_method": {"known_error": "On compounds with a large volume per atom in our tests, it missed measured formation enthalpies by 0.06 eV per atom and volumes by 1.7% on average. Its competing phases and elements may have used any of our builds. Put on one zero, their energies agreed within 0.13 meV per atom in nine of ten, but about one magnetic run in fifty ended in another state."}}, "run_times": {"relaxation_and_ground_state": ["The learned potential PET-MAD, first guess at the structure, which DFT may not use (4 atoms): 17 s on 4 vCPUs (AMD EPYC).", "r²SCAN+rVV10 single point, 3 runs (4 atoms): from 7 s (108 k-points) to 12 s (405 k-points) on 4 vCPUs (AMD EPYC), summing to 29 s.", "r²SCAN+rVV10 relaxation (4 atoms, 96 k-points, 8 steps): 18 s on 4 vCPUs (AMD EPYC).", "r²SCAN+rVV10 relaxation (4 atoms, 405 k-points, 7 steps): 11 s on 16 vCPUs (AMD EPYC).", "r²SCAN+rVV10 single point with band energies (4 atoms, 256 k-points, bands at 309 k-points): 5 s on 16 vCPUs (AMD EPYC).", "r²SCAN+rVV10 single point with band energies (4 atoms, 256 k-points, bands at 38 k-points): 10 s on 4 vCPUs (AMD EPYC).", "r²SCAN+rVV10+SOC single point with band energies (4 atoms, 108 k-points, bands at 11 k-points): 15 s on 4 vCPUs (AMD EPYC).", "Together these used 10 vCPU-minutes."]}}